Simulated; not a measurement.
{"formula": "CuGaW2O8", "space_group": "C2/c", "property": "refractive index and optical absorption", "method": {"name": "r²SCAN by independent particles, moved to HSE06's gap, without excitons, local fields, phonons or spin–orbit coupling", "program": "dft", "known_error": "In our tests on 54 crystals with direct gaps over 1.2 eV, it missed the refractive index measured below the gap by 3% on average, while Abbe numbers were about a quarter too high, and absorption near the edge was often only half the measured."}, "notes": ["If p, d or f levels of W form a band edge, spin–orbit coupling mixes them, which can brighten a weak or forbidden transition, though not one that parity forbids.", "The onsets share the error of HSE06's gap. In our tests on nine compounds of Cu with an early transition metal, HSE06 was usually too wide, by 0.3 eV on average, and in two such oxides of Ag it was within 0.25.", "Coordinates of k are in the reciprocal axes of the conventional cell.", "The remaining notes are on the crystal's structure and ground state.", "r²SCAN binds monovalent Cu in oxides too weakly against divalent Cu and the metal, by about 0.1 eV for each Cu atom in our test against measurement. So it makes Cu₂O unstable against CuO and Cu, though the real one is stable.", "r²SCAN puts Cu's and Ag's filled d levels too high, so such a compound's gap is typically 0.8 to 1.5 eV too narrow, and can close."], "values": {"refractive_index_at_long_wavelengths": 2.68, "electronic_permittivity": 7.16, "refractive_index_at_589_nm": 3.31, "refractive_index_at_589_nm_by_polarisation": {"along b": 3.17, "nearly perpendicular to the bc plane": 3.25, "at 5° from c": 3.53}, "birefringence_at_long_wavelengths": 0.27, "birefringence_at_589_nm": 0.363, "abbe_number": null, "onset_of_direct_absorption_at_1_per_μm_eV": 1.91, "onset_above_band_gap_eV": 0.15, "onset_of_direct_absorption_at_10_per_μm_eV": 1.97, "direct_absorption_at_589_nm_per_μm": 15, "efficiency_of_an_ideal_solar_cell_0.5_μm_thick_by_direct_absorption_percent": 22.4}, "structure": {"cell": {"a": 9.211, "b": 11.369, "c": 4.914, "beta": 90.63}, "sites": [["Cu", "4e", 0, 0.161, 0.25], ["Ga", "4e", 0, 0.6669, 0.25], ["W", "8f", 0.2509, 0.4099, 0.2547], ["O", "8f", 0.1178, 0.3183, 0.0825], ["O", "8f", 0.1215, 0.1951, 0.6087], ["O", "8f", 0.1352, 0.4399, 0.5773], ["O", "8f", 0.144, 0.0488, 0.0573]], "relaxed_in": "r²SCAN", "starting_structure": "a calculated one from the Materials Project"}, "ground_state": {"method": "r²SCAN", "program": "dft", "energy_above_hull_meV_per_atom": 20, "magnetic_order": "none"}, "notes_on_the_results": {"notes": ["Every transition is moved up by 0.90 eV, which makes the least direct gap 1.91 eV, as in HSE06. The band gap in HSE06 is 1.76 eV, and without phonons nothing is absorbed between the two.", "The transition across r²SCAN's least direct gap, at a point near k = (0.75, 0, 0.36), is weak: its Kane energy 2|p|²/m is 0.19 eV, as a mean over polarisations. No transition at that point up to 3.0 eV higher has a mean Kane energy of 1 eV. But absorption is strong just above that gap, so the transition across the least direct gap doesn't describe the edge.", "The polarisations' onsets lie close together: their spread, from where one reaches 1 per μm to where all do, is 0.03 eV.", "Up to 9 eV, the mean ε₂, smoothed by 0.1 eV, has peaks of 7.8 at 2.7 eV and 6.9 at 6.2 eV.", "Light of 589 nm lies above the direct gap, so the index there is the real part of a complex one, which we haven't tested and which can change fast with the wavelength. The mean index doesn't rise from 656 nm to 486, where it is 3.48 and 2.95, so it has no Abbe number.", "Sunlight (AM1.5G) offers 20.6 mA/cm² above the band gap of 1.76 eV, of which a film 500 nm thick on a mirror, with no reflection at its front, absorbs 16.7 by direct transitions. With only the radiative loss of a perfect absorber with that gap, a film's efficiency would be 22.4%."]}, "run_times": {"this_property": ["HSE06 single point with band energies (24 atoms, 54 k-points, bands at 6 k-points): 47 s on 16 vCPUs (AMD EPYC).", "r²SCAN single point with independent-particle optics (24 atoms, 120 k-points, 60-point k-mesh for the optics, 189 bands, k·p interpolation between the k-points): 47 s on 16 vCPUs (AMD EPYC).", "r²SCAN single point with independent-particle optics (24 atoms, 120 k-points, 1 k-point for the optics, 50 empty bands): 20 s on 16 vCPUs (AMD EPYC).", "Together these used 30 vCPU-minutes."]}}